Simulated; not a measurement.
{"formula": "Li4IBrCl2", "space_group": "Pmn2_1", "property": "effective masses", "method": {"name": "r²SCAN+rVV10 without spin–orbit coupling or phonons, as the bare bands' conductivity masses, averaged over each edge's carriers at 300 K", "program": "The DFT code and BoltzTraP2 26.3.1", "known_error": "In our tests against HSE06 with spin–orbit coupling, r²SCAN's mean masses were 8% off for the electrons of 12 semiconductors and 13% off for the holes of nine, which were mostly too light."}, "notes": ["A carrier's mass is the harmonic mean over directions.", "The distance to the next band is the least at one k-point, among the states within 0.1 eV of the edge.", "Spin–orbit coupling on its heavy atoms can change the masses markedly.", "Coordinates of k are in the reciprocal axes of the conventional cell.", "The remaining notes are on the crystal's structure and ground state.", "The gap of a halide in r²SCAN+rVV10 is typically 25 to 35% too narrow, by our tests.", "With spin–orbit coupling a gap in r²SCAN+rVV10 is usually too narrow, so it needn't be nearer the real one than the gap without."], "caution": "Some of these results are doubtful; see the notes after them.", "structure": {"cell": {"a": 8.243, "b": 7.074, "c": 6.549}, "sites": [["Li", "2a", 0, 0.1694, 0], ["Li", "2a", 0, 0.7967, 0.4567], ["Li", "4b", 0.2368, 0.6405, 0.9274], ["I", "2a", 0, 0.1696, 0.5725], ["Br", "2a", 0, 0.8148, 0.0714], ["Cl", "4b", 0.2492, 0.3353, 0.0693]], "relaxed_in": "r²SCAN+rVV10", "starting_structure": "a calculated one from the Alexandria database"}, "values": {"electron_mass_mₑ": 0.45, "electron_masses_by_direction_mₑ": {"along c": 0.43, "along b": 0.44, "along a": 0.49}, "electron_density_of_states_mass_mₑ": 0.44, "effective_density_of_conduction_states_at_300_K_per_cm3": 7.4e+18, "conduction_bottom_at": "Γ", "distance_to_the_next_conduction_band_eV": 1.17, "hole_mass_mₑ": 1.6, "hole_masses_by_direction_mₑ": {"along a": 0.63, "along c": 7.0, "along b": 12}, "hole_density_of_states_mass_mₑ": 3.2, "effective_density_of_valence_states_at_300_K_per_cm3": 1.5e+20, "valence_top_at": "zone-boundary point k = (0, 0.5, 0)", "distance_to_the_next_valence_band_eV": 0.0}, "ground_state": {"method": "r²SCAN+rVV10", "program": "dft", "energy_above_hull_meV_per_atom": 24, "magnetic_order": "none"}, "notes_on_the_results": {"notes": ["With spin–orbit coupling the valence top is at Γ, so the holes' masses may differ from these."]}, "run_times": {"this_property": ["r²SCAN+rVV10 single point with band energies, 6 runs (16 atoms, 36 k-points): from 9 s (bands at 21 k-points) to 51 s (bands at 320 k-points) on 16 vCPUs (Intel Xeon), summing to 2.3 min.", "BoltzTraP2, band interpolation and Boltzmann transport (16 atoms, 7 bands, 483 irreducible k-points): 22 s on 4 vCPUs (Intel Xeon).", "Together these used 38 vCPU-minutes."]}}